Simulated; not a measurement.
{"formula": "FeIn(AsO4)2", "space_group": "I-4m2", "property": "piezoelectric response", "method": {"name": "r²SCAN+U (U = 2.5 eV on Fe), from the Berry phases and stresses of strained cells, the Born charges and the vibrations at Γ, at 0 K, with those charges from Berry phases, and with the electronic permittivity in HSE06, in its magnetic order and averaged over that order's domains", "program": "dft", "known_error": "In our tests of r²SCAN on three crystals like wurtzite, d₃₃ was 2 to 20% from the measured one, and a soft crystal's coefficients, or those whose electrons' and atoms' parts largely cancel, can be much further off; none of those tests was on a magnet."}, "notes": ["Perturbation theory here doesn't take r²SCAN with spin, so the electronic permittivity, on which k² and g rest in part, is HSE06's. In our tests HSE06's electronic permittivity was 5% below the measured one in MnO, and 7 to 25% below PBEsol+U's in four oxides.", "The coefficients are the independent ones of one structural domain, in Voigt's notation, with x along a and y in the plane of a and b. e is for a held strain, and d for a free crystal. Both change sign in the inverted crystal.", "The remaining notes are on the crystal's structure and ground state.", "In our tests on oxides, the gap in r²SCAN with a U missed measured ones by 0.5 eV on average, and was about as often too wide as too narrow.", "r²SCAN+U can choose the wrong magnetic order, or give one to a crystal that really has none."], "structure": {"cell": {"a": 6.682, "c": 6.151}, "sites": [["Fe", "2a", 0, 0, 0], ["In", "2c", 0, 0.5, 0.25], ["As", "2b", 0, 0, 0.5], ["As", "2d", 0, 0.5, 0.75], ["O", "8i", 0.1832, 0, 0.6878], ["O", "8i", 0.3087, 0, 0.0694]], "relaxed_in": "r²SCAN+U (U = 2.5 eV on Fe)", "starting_structure": "a calculated one from the Alexandria database"}, "values": {"largest_longitudinal_e_C_per_m2": 0.27, "largest_longitudinal_d_pC_per_N": 2.3, "largest_shear_d_pC_per_N": 7.5, "size_of_hydrostatic_d_pC_per_N": 0.0, "largest_longitudinal_g_mV_m_per_N": 15.1, "largest_thickness_coupling_k2_percent": 0.2, "largest_shear_thickness_coupling_k2_percent": 3.0, "largest_clamped_film_e31f_C_per_m2": 0.64, "largest_harvesting_figure_GPa": 2.9, "e_C_per_m2": {"e15": -0.49, "e31": 0.27}, "d_pC_per_N": {"d15": -7.5, "d31": 1.6}, "elastic_constants_GPa": {"C11": 243, "C12": 72.9, "C13": 129, "C33": 369, "C44": 66.2, "C66": 34.8}}, "ground_state": {"method": "r²SCAN+U", "program": "dft", "energy_above_hull_meV_per_atom": 75, "magnetic_order": "antiferromagnetic"}, "notes_on_the_results": {"notes": ["The longitudinal e is largest in size along (x, y, z) = (0.82, 0.00, 0.58), at −0.27 C/m². Of that, +0.01 comes from the electrons with the atoms held, and −0.28 from the atoms' shifts, to which the vibration at 191 cm⁻¹ (62% Fe, 19% O and 12% As, by kinetic energy) gives −0.35.", "A plate's most nearly longitudinal thickness vibration has a coupling k² of up to 0.2%, with the plate's normal along (x, y, z) = (0.86, 0.00, 0.51). Along it, the static permittivity with the cell held is 16.2, and the stiffness against stretching is 259 GPa. A shear thickness vibration's k² is up to 3.0%, with the normal along a. Its motion is along (x, y, z) = (0.00, 0.00, 1.00), with an e of 0.49 C/m² in size and a stiffness at zero field of 66.2 GPa. The static permittivity along that normal is 13.7.", "In a film that its substrate holds in the plane, the transverse coefficient e₃₁,f, which is the charge on its faces for a stretch in the plane, is up to 0.64 C/m² in size, with the film's normal along (x, y, z) = (0.84, 0.00, 0.54). With that normal, e₃₁,f is +0.64 C/m² for a stretch along (x, y, z) = (−0.54, 0.00, 0.84), against 0.00 for one across that. Of the +0.64, −0.05 comes from the electrons with the atoms held, and +0.69 from the atoms' shifts, to which the vibration at 191 cm⁻¹ (62% Fe, 19% O and 12% As, by kinetic energy) gives +0.59. The harvesting figure e₃₁,f²/ε is up to 2.9 GPa, with the normal along (x, y, z) = (0.87, 0.00, 0.49), where the film's relative permittivity is 16.1.", "In size, the largest longitudinal d is 2.3 pC/N, along (x, y, z) = (0.82, 0.00, 0.58). The largest voltage coefficient g of a plate with electrodes on its faces, which is d over the free crystal's permittivity, both along its normal, is 15.1 mV m/N, along (x, y, z) = (0.86, 0.00, 0.51). The largest shear coefficient of any cut is 7.5 pC/N in size, with the field along a, and the shear in a plane that contains the field. The crystal isn't polar, so an equal pressure on all sides gives no polarisation.", "For comparison, the crystal was relaxed again and calculated wholly in PBEsol, with a U of 3.5 eV on Fe. Its volume there is 0.5% larger. Its gap on the k-mesh is then 2.23 eV. That gives a largest longitudinal e of 0.31 C/m² and d of 2.6 pC/N. That relaxation, and any run in PBEsol with phonons or Berry phases, count in this record's times, but not in its values."]}, "run_times": {"this_property": ["r²SCAN+U finite-difference Γ-point phonons with their ground state (24 atoms, 48 k-points, spin-polarised): 7.5 min on 16 vCPUs (Intel Xeon).", "r²SCAN+U single point with Berry-phase polarisation, 28 runs (24 atoms, 75 k-points, spin-polarised): 14 to 67 s each on 16 vCPUs (Intel Xeon), summing to 16 min.", "HSE06 single point (24 atoms, 18 k-points, spin-polarised): 52 s on 16 vCPUs (Intel Xeon).", "HSE06 DFPT permittivity and Born charges with their ground state (24 atoms, 18 k-points, further k-points of its own for the field's response, spin-polarised): 4.4 min on 32 vCPUs (Intel Xeon).", "PBEsol+U single point (24 atoms, 32 k-points, spin-polarised): 11 s on 4 vCPUs (AMD EPYC).", "PBEsol+U single point (24 atoms, 144 k-points, spin-polarised): 12 s on 16 vCPUs (AMD EPYC).", "PBEsol+U relaxation (24 atoms, 32 k-points, spin-polarised, 6 steps): 11 s on 16 vCPUs (AMD EPYC).", "PBEsol+U single point with band energies, 2 runs (24 atoms, 144 k-points, spin-polarised): 25 s (bands at 57 k-points) and 40 s (bands at 18 k-points) on 16 vCPUs.", "PBEsol+U DFPT Γ-point phonons, permittivity and Born charges with their ground state (24 atoms, 48 k-points, further k-points of its own for the field's response, spin-polarised): 1.9 min on 16 vCPUs (Intel Xeon).", "PBEsol+U single point with Berry-phase polarisation (24 atoms, 75 k-points, spin-polarised): 33 s on 4 vCPUs (Intel Xeon).", "PBEsol+U single point with Berry-phase polarisation, 6 runs (24 atoms, 75 k-points, spin-polarised): 10 to 25 s each on 16 vCPUs (Intel Xeon), summing to 89 s.", "Together these used 10 vCPU-hours."]}}